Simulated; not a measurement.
{"formula": "Ag2HgSnSe3S", "space_group": "Cm", "property": "point defect", "of": {"defect": "S vacancy"}, "method": {"name": "DD-RSH-CAM supercell at one k-point, with the atoms held where r²SCAN+rVV10 left them after a search in PBEsol, and corrected for its size", "program": "VASP 6.6.1, with our DFT code for the band gap and the permittivities, our DFT code for the step to the valence-band top, and pydefect 0.10.1 for the correction", "known_error": "Seven anion vacancies' levels were 0.2 eV from measured ones on average. Any check of this hybrid's levels against measurement, here or in the notes, used r²SCAN's step from the supercell's highest filled level to the valence-band top. None was repeated with the hybrid's own step, which is used here. That step is calculated in our DFT code, and is taken to be the same in VASP."}, "notes": ["Those differ slightly, which adds to the error of any difference between the runs, and can by itself fail a check.", "Only the nearest neighbours are listed, so longer bonds may be left out.", "The remaining notes are on the crystal's structure and ground state.", "The ground state's two gaps alone don't show whether spin–orbit coupling has inverted the bands.", "r²SCAN+rVV10 puts Cu's and Ag's filled d levels too high, so such a compound's gap is typically 0.6 to 1.1 eV too narrow, and can close."], "caution": "Some of these results are doubtful; see the notes after them.", "values": {"host_band_gap_eV": 0.75, "stable_charges": [2, 0], "further_charges_may_be_stable": true, "transition_levels": [{"charges": "+2/0", "above_valence_band_eV": 0.31, "below_conduction_band_eV": 0.45}]}, "structure": {"cell": {"a": 8.322, "b": 8.426, "c": 7.347, "beta": 124.2}, "sites": [["Ag", "4b", 0, 0.2289, 0], ["Hg", "2a", 0.5324, 0, 0.4838], ["Sn", "2a", 1.0208, 0, 0.4839], ["Se", "2a", 0.6487, 0, 0.2159], ["Se", "4b", 0.1242, 0.2418, 0.7356], ["S", "2a", 0.146, 0, 0.2554]], "relaxed_in": "r²SCAN+rVV10", "starting_structure": "a calculated one from the Open Quantum Materials Database"}, "ground_state": {"method": "r²SCAN+rVV10", "program": "our DFT code", "energy_above_hull_meV_per_atom": 24, "magnetic_order": "none"}, "notes_on_the_results": {"notes": ["Charges from +2 to 0 were calculated, in a supercell of 48 atoms whose images lie 11.2 Å apart. There, at one mean-value k-point, away from Γ, VASP relaxed seven defect structures with PBEsol, and then, with r²SCAN+rVV10, the best at each charge that the defect held. A relaxation stops, often at its first step in the second functional, once it is predicted to gain under 4 meV more in the first or 8 meV in the second, and that gain is counted. One that runs out of steps may have up to 50 meV left. The size correction (after Kumagai and Oba) uses a static permittivity taken as 12.3 to 18.3 by axis. In our DFT code's perturbation theory with r²SCAN a polar vibration is too near zero in frequency to fix the permittivity, and that vibration is taken as real and very soft. That functional gives this crystal a direct gap of only 0.14 eV, so the permittivity is a rough one, from a coarse k-mesh that avoids the points of high symmetry.", "VASP then ran DD-RSH-CAM on three of the defect's structures and on the perfect cell, with the atoms held. Those are the states that were stable in r²SCAN or might become so, and the hybrid hasn't tested any other charge. The valence-band top is the perfect cell's highest level, moved by DD-RSH-CAM's own step from its k-point to the true top, and the gap of 0.8 eV is DD-RSH-CAM's by our DFT code. These values leave out spin–orbit coupling, which narrows the ground state's gap by 0.03 eV. The step from the perfect cell's highest filled level to the valence-band top is 0.15 eV, by two DD-RSH-CAM runs in our DFT code on r²SCAN+rVV10's structures: the perfect supercell at its one k-point, and the crystal's own cell on a k-mesh. Having only one k-point shifts that level, usually downwards through the exact exchange, and counting the step from it cancels that error. DD-RSH-CAM's share of exact exchange falls from 100% at short range to 9% at long range, which is the inverse of the crystal's electronic permittivity, and is half way between at 0.4 Å.", "As the Fermi level rises through the gap, the defect's charge goes from +2 to 0. (+2/0) lies 0.31 eV above the valence-band top and 0.45 eV below the conduction-band bottom. It takes more than one electron at once, and there the charge +1 lies at most 0.31 eV higher (which is what a free hole adds to the charge of 0), so the size of any negative U isn't known. No negative state was found to be stable in the gap.", "Counting from the valence-band top, the study from r²SCAN+rVV10's energies, in HSE06's gap of 0.6 eV, has (+2/0) at 0.15 eV. That puts (+2/0) 0.45 eV below HSE06's conduction-band bottom.", "At a charge of +2, one Sn atom nearby moves 1.1 Å away from the site, and then has 3 Se at 2.51 Å and 1 Ag at 3.01 Å. At a charge of 0, its nearest Sn (at first 2.42 Å away) moves about 0.6 Å inwards, its 2 nearest Ag (at first 2.48 Å away) move about 0.75 Å outwards, and its nearest Hg (at first 2.66 Å away) moves about 0.65 Å outwards.", "No run was made at a negative charge, since the search stops where PBEsol shows no level of the defect's own for more electrons, so such a state isn't ruled out."]}, "run_times": {"this_property": ["Our DFT code, r²SCAN DFPT permittivity and Born charges with their ground state (8 atoms, 180 k-points, 858-point k-mesh for the density and further k-points of its own for the field's response): 99 s on 16 vCPUs (AMD EPYC).", "Our DFT code, RPA@r²SCAN dielectric matrix at one q-point with its ground state (8 atoms, 4 k-points, 889 empty bands, 150 eV screening cutoff): 36 s on 16 vCPUs (Intel Xeon).", "Our DFT code, DD-RSH-CAM single point, 2 runs (8 atoms, 75 k-points): 1.8 to 2.8 min each on 16 vCPUs.", "Our DFT code, DD-RSH-CAM's screened stand-in single point with band energies, 2 runs (8 atoms, 75 k-points): 2.4 min (bands at 1 k-point) and 3.1 min (bands at 5 k-points) on 16 vCPUs.", "Our DFT code, r²SCAN single point, 2 runs (8 atoms): 13 s (45 k-points) and 33 s (180 k-points) on 4 vCPUs (AMD EPYC).", "Our DFT code, r²SCAN single point with band energies (8 atoms, 120 k-points, bands at 172 k-points): 24 s on 16 vCPUs (AMD EPYC).", "Our DFT code, r²SCAN single point with band energies (8 atoms, 120 k-points, bands at 5 k-points): 25 s on 4 vCPUs (AMD EPYC).", "Our DFT code, HSE06 single point with band energies, 2 runs (8 atoms, 75 k-points): 2.0 min (bands at 1 k-point) and 2.6 min (bands at 5 k-points) on 16 vCPUs.", "Our DFT code, HSE06 single point (8 atoms, 75 k-points): 5.1 min on 16 vCPUs (AMD EPYC 7571).", "Our DFT code, r²SCAN single point with band energies (8 atoms, 100 k-points, bands at 4 k-points): 12 s on 4 vCPUs (Intel Xeon 6975P-C).", "Our DFT code, r²SCAN DFPT permittivity and Born charges with their ground state (8 atoms, 45 k-points): 13 min on 4 vCPUs (Intel Xeon 6975P-C).", "Our DFT code, r²SCAN DFPT Γ-point phonons with their ground state (8 atoms, 45 k-points): 60 min on 4 vCPUs (Intel Xeon).", "pydefect, finite-size charge corrections, 8 runs: 2 s each on 4 vCPUs, summing to 16 s.", "Our DFT code, DD-RSH-CAM single point of the perfect supercell for the step to the valence-band top (48 atoms, 1 k-point): 18 s on 16 vCPUs (Intel Xeon).", "Our DFT code, DD-RSH-CAM single point with band edges for the step to the valence-band top (8 atoms, 100 k-points): 21 s on 16 vCPUs (Intel Xeon).", "Its runs, timed or not, include those on the perfect crystal, and the semilocal search for the defect's structures."]}}